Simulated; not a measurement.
{"formula": "Rb2PbCoO4", "space_group": "I-4", "property": "effective masses", "method": {"name": "r²SCAN+U without spin–orbit coupling or phonons, as the bare bands' conductivity masses, averaged over each edge's carriers at 300 K", "program": "The DFT code and BoltzTraP2 26.3.1", "known_error": "We have no test on magnets, whose masses depend strongly on the functional and the U."}, "notes": ["A carrier's mass is the harmonic mean over directions.", "The distance to the next band is the least at one k-point, among the states within 0.1 eV of the edge.", "A density-of-states mass is that of one band with both spins which would hold as many carriers.", "The moments are held in their order, which a real crystal may have lost at 300 K. Another order, even of nearly the same energy, can halve or double a heavy mass.", "These masses can depend strongly on the U, and with the same U two codes differed by a quarter in one of our tests. Real carriers in such a crystal may hop as small polarons, which are left out.", "Coordinates of k are in the reciprocal axes of the conventional cell.", "The remaining notes are on the crystal's structure and ground state.", "In our tests on oxides, the gap in r²SCAN with a U missed measured ones by 0.5 eV on average, and was about as often too wide as too narrow.", "r²SCAN+U can choose the wrong magnetic order, or give one to a crystal that really has none."], "caution": "Some of these results are doubtful; see the notes after them.", "structure": {"cell": {"a": 6.192, "c": 7.636}, "sites": [["Rb", "2a", 0, 0, 0], ["Rb", "2c", 0, 0.5, 0.25], ["Pb", "2b", 0, 0, 0.5], ["Co", "2d", 0, 0.5, 0.75], ["O", "8g", 0.143, 0.2525, 0.6414]], "relaxed_in": "r²SCAN+U (U = 2.3 eV on Co)", "starting_structure": "a calculated one from the Alexandria database"}, "values": {"electron_mass_mₑ": 0.35, "electron_masses_by_direction_mₑ": {"in the ab plane": 0.45, "along c": 0.25}, "electron_density_of_states_mass_mₑ": 0.22, "effective_density_of_conduction_states_at_300_K_per_cm3": 2.6e+18, "conduction_bottom_at": "Γ", "distance_to_the_next_conduction_band_of_its_spin_eV": 4.54, "distance_to_the_conduction_bottom_of_the_other_spin_eV": 0.16, "hole_mass_mₑ": 2.3, "hole_masses_by_direction_mₑ": {"in the ab plane": 1.6, "along c": 20}, "hole_density_of_states_mass_mₑ": 4.6, "effective_density_of_valence_states_at_300_K_per_cm3": 2.5e+20, "valence_top_at": "zone-boundary point k = (0.5, 0.5, 0.5)", "distance_to_the_next_valence_band_of_its_spin_eV": 0.31, "distance_to_the_valence_top_of_the_other_spin_eV": 0.05}, "ground_state": {"method": "r²SCAN+U", "program": "dft", "energy_above_hull_meV_per_atom": 47, "magnetic_order": "ferromagnetic"}, "notes_on_the_results": {"notes": ["The gap of these bands, 0.53 eV, is well under HSE06's, 1.15, but HSE06 can overstate the gaps of such compounds, so either may be the nearer.", "The real crystal may be a metal, without these band edges."]}, "run_times": {"this_property": ["r²SCAN+U single point with band energies, 6 runs (8 atoms, 360 k-points, spin-polarised): from 10 s (bands at 69 k-points) to 62 s (bands at 320 k-points) on 16 vCPUs, summing to 3.2 min.", "r²SCAN+U single point with band energies (8 atoms, 360 k-points, bands at 1 k-point, spin-polarised): 35 s on 4 vCPUs (Intel Xeon).", "BoltzTraP2, band interpolation and Boltzmann transport (8 atoms, 5 bands, 621 irreducible k-points): 29 s on 4 vCPUs (Intel Xeon).", "Together these used 55 vCPU-minutes."]}}